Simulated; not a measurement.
{"formula": "C4H10CaN2O10", "space_group": "C2/c", "property": "relaxed structure and formation energy", "method": {"name": "r²SCAN+rVV10", "program": "dft", "known_error": "On molecular and organic crystals with hydrogen in our tests, none with a Hubbard U, it put 14 formation energies 0.1 eV per atom below their measured enthalpies, and made volumes 5% too small, on average. Its competing phases and elements may have used any of our builds. Put on one zero, their energies agreed within 0.13 meV per atom in nine of ten, but about one magnetic run in fifty ended in another state."}, "notes": ["The hull is built from a list of measured and predicted phases of these elements, in the same method. Most of those were relaxed by a learned potential and then loosely by DFT, which in a few left the potential's cell as it was.", "The formation energy leaves out zero-point energy, which matters with so much hydrogen.", "An organic compound can lie far above the hull and still keep, since its bonds change only over high barriers.", "The groups are judged by their atoms' distances, and leave out bonds to metals.", "A label such as C1 counts that element's sites, in the structure's order.", "The formation energy is relative to fcc Ca, graphite, O₂ molecules, N₂ molecules and H₂ molecules.", "Our list of phases has no other structure of this formula, so none was compared.", "The gap in r²SCAN+rVV10 is typically 20 to 30% too narrow, by our tests."], "structure": {"cell": {"a": 12.095, "b": 8.066, "c": 10.268, "beta": 102.83}, "sites": [["Ca", "4e", 0, 0.1872, 0.25], ["C", "8f", 0.033, 0.4206, 0.5236], ["C", "8f", 0.1501, 0.4214, 0.4933], ["O", "8f", 0.0288, 0.2833, 0.0446], ["O", "8f", 0.0785, 0.0582, 0.878], ["O", "8f", 0.1374, 0.3851, 0.3539], ["O", "8f", 0.164, -0.0032, 0.2195], ["O", "8f", 0.1882, 0.2437, 0.818], ["N", "8f", 0.1451, 0.1059, 0.8047], ["H", "8f", 0.0416, 0.4082, 0.6317], ["H", "8f", 0.0529, 0.2072, -0.0188], ["H", "8f", 0.1883, 0.4564, 0.0148], ["H", "8f", 0.2034, 0.3278, 0.5541], ["H", "8f", 0.205, 0.4246, 0.326]], "relaxed_in": "r²SCAN+rVV10", "before_relaxation": {"source": "a measured one from the Crystallography Open Database", "space_group": "C2/c", "cell": {"a": 12.602, "b": 8.089, "c": 10.521, "beta": 99.49}, "sites": [["Ca", "4e", 0, 0.1853, 0.25], ["C", "8f", 0.0284, 0.4181, 0.5206], ["C", "8f", 0.1398, 0.409, 0.4876], ["O", "8f", 0.0336, 0.2862, 0.0469], ["O", "8f", 0.0802, 0.0555, 0.8748], ["O", "8f", 0.1297, 0.3829, 0.3497], ["O", "8f", 0.1598, 0.0015, 0.2135], ["O", "8f", 0.1936, 0.2294, 0.8172], ["N", "8f", 0.146, 0.0976, 0.8013], ["H", "8f", 0.032, 0.403, 0.6136], ["H", "8f", 0.0554, 0.224, 0], ["H", "8f", 0.1784, 0.489, 0.0118], ["H", "8f", 0.1794, 0.3185, 0.5338], ["H", "8f", 0.182, 0.409, 0.326]]}}, "values": {"formation_energy_eV_per_atom": -0.785, "energy_above_hull_meV_per_atom": 467, "cohesive_energy_eV_per_atom": 4.28, "band_gap_eV": 3.95, "gap_is_direct": false, "least_direct_gap_eV": 4.0, "density_g_per_cm3": 1.95, "volume_Å3_per_atom": 9.04, "magnetic_order": "none", "covalent_groups_of_non_metals_per_formula_unit": {"C4H10O4": 1, "NO3": 2}, "dimensions_of_bonding": 1, "is_polar": false, "nearest_neighbours_Å": {"O–H": 0.98, "C–H": 1.09, "O–N": 1.22, "Ca–O": 2.34}, "neighbours": {"Ca": "8 O at 2.34 to 2.58 Å", "C1": "1 H at 1.10 Å, 1 O at 1.43 Å and 2 C at 1.52 and 1.53 Å", "C2": "2 H at 1.09 Å (110° apart), 1 O at 1.44 Å and 1 C at 1.52 Å (O–C–C 108°)", "O1 and O3": "1 H at 0.98 to 0.99 Å, 1 C at 1.43 to 1.44 Å and 1 Ca at 2.34 to 2.38 Å", "O2 and O4": "1 N at 1.26 to 1.28 Å and 1 Ca at 2.45 to 2.58 Å", "O5": "1 N at 1.22 Å", "N": "3 O (1 at 1.22, 1 at 1.26 and 1 at 1.28 Å)", "H1, H3 and H4": "1 C at 1.09 to 1.10 Å", "H2": "1 O at 0.99 Å, facing 1 O at 1.68 Å (O–H···O 171°)", "H5": "1 O at 0.98 Å, facing 1 O at 1.84 Å (O–H···O 178°)"}, "lowest_mixture_of_other_formulas": [{"formula": "NH4HCO3", "space_group": "Pccn", "share_of_atoms": 0.741, "formation_energy_eV_per_atom": -0.965, "structure_is_from": "the Materials Project"}, {"formula": "CaCO3", "space_group": "Pnma", "share_of_atoms": 0.185, "formation_energy_eV_per_atom": -2.484, "structure_is_from": "the Materials Project"}, {"formula": "CO2", "space_group": "Pa-3", "share_of_atoms": 0.056, "formation_energy_eV_per_atom": -1.384, "structure_is_from": "the Materials Project"}, {"formula": "C", "share_of_atoms": 0.018}], "energy_above_that_mixture_meV_per_atom": 467}, "measured": ["Measured at an unlisted temperature: a = 12.602 Å, b = 8.089 Å, c = 10.521 Å and β = 99.49° (Inorganic Chemistry, 2003; COD 4314211). The relaxed volume is 7.7% smaller. In the measured cell, the relaxed fractional coordinates put every atom but H within 0.17 Å of its measured place, and every H within 0.35 Å. A measured place of H is often rough, above all where it was found with X-rays, which hardly see H and put it too near the atom that it is bonded to.", "Measured: volume 9.79 Å³/atom (293 K, diffraction)."], "notes_on_the_results": {"notes": ["DFT reaches this structure both by itself and after a learned potential has taken the relaxation's first steps. No distortion of lower symmetry was looked for, except any that an order of spins or orbitals brings, so the crystal may be unstable against one.", "Its volume ends 8% smaller than in the measured structure from which it began. The calculation leaves out thermal and zero-point expansion.", "Through its 8 O, Ca shares edges with 2 N. Through its 3 O, N shares an edge with 1 Ca. That count leaves out C.", "The strongest bonds, judged by their lengths, form chains, and the shortest contact between those is O–H at 1.68 Å. Between atoms other than H it is O–O at 2.65 Å.", "The relaxed crystal is itself among the listed phases, and the Materials Project or the COD lists a sample in its space group.", "No moments survive from a start with parallel spins.", "The band gap is indirect, from the zone-boundary point k = (0.5, 0.5, 0) to the zone-boundary point k = (1, 0, 0). The least direct gap lies at a point near k = (0, 0.66, 0). Here k is in the reciprocal axes of the conventional cell."]}, "run_times": {"relaxation_and_ground_state": ["The learned potential PET-MAD, first guess at the structure, which DFT may not use (54 atoms): 34 s on 4 vCPUs (AMD EPYC).", "r²SCAN+rVV10 single point, 2 runs (54 atoms, 18 k-points, spin-polarised): 12 to 14 s each on 16 vCPUs (AMD EPYC).", "r²SCAN+rVV10 relaxation, 4 runs (54 atoms): from 12 s (16 k-points, 4 steps) to 30 s (18 k-points, 12 steps) on 16 vCPUs (AMD EPYC), summing to 80 s.", "r²SCAN+rVV10 single point with band energies, 2 runs (54 atoms, 24 k-points): 18 s (bands at 35 k-points) and 26 s (bands at 53 k-points) on 16 vCPUs (AMD EPYC).", "Together these used 42 vCPU-minutes."]}}